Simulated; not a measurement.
{"formula": "Na2LiSbCl6", "space_group": "R3", "property": "orbital make-up of the electronic states", "method": {"name": "r²SCAN+rVV10, with Löwdin's projections of the states", "program": "our DFT code", "known_error": "In our tests on 61 crystals, our DFT code and VASP agreed within 0.05 eV on a centre and 1 point on a share nine times in ten, but another choice of orbitals often changes a share by 10 to 60% of itself, and typically moves a centre by 0.1 eV, or by 0.3 for an early metal's d and 0.7 for a metal's p."}, "notes": ["Our DFT code projects the states on free atoms' orbitals, made orthogonal by Löwdin's method, and our own script averages over energy, so counts and shares are approximate.", "A shell's centre is the mean energy of the middle 80% of its filled states, over all its element's atoms, and its marks are the means around their 10% and 90% points. Its count includes its share of the bonds, so a formally empty shell has one too.", "Energies are from the valence-band top, and states are counted down to −17 eV. A shell may have gaps between its marks, so its centre is a mean and needn't be a level. Weight in a distant band can pull a mark far out, and the centre too.", "The shares of the highest filled and the lowest empty state are means over any states that are degenerate with them. Those within 0.3 eV can differ, since a flatter band nearby can outweigh that state.", "The rest of the states lies in shells that aren't named, such as most elements' outer s, or in no orbital, as between the atoms. Most metals' empty p shells aren't projected on, so their neighbours' counts and shares take in part of that weight.", "These states are calculated without spin–orbit coupling, which would split Sb 5p.", "The remaining notes are on the crystal's structure and ground state.", "The gap of a halide in r²SCAN+rVV10 is typically 25 to 35% too narrow, by our tests.", "With spin–orbit coupling a gap in r²SCAN+rVV10 is usually too narrow, so it needn't be nearer the real one than the gap without."], "caution": "The crystal's structure or ground state is in some doubt; see the notes after the results.", "structure": {"cell": {"a": 6.784, "c": 18.097}, "sites": [["Na", "3a", 0, 0, 0], ["Na", "3a", 0, 0, 0.4966], ["Li", "3a", 0, 0, 0.2916], ["Sb", "3a", 0, 0, 0.801], ["Cl", "9b", 0.027, 0.7029, 0.8934], ["Cl", "9b", 0.0293, 0.3174, 0.3902]], "relaxed_in": "r²SCAN+rVV10", "starting_structure": "a calculated one from the Alexandria database"}, "values": {"filled_shells": {"Sb 5s": {"electrons_per_atom": 2.0, "centre_eV": -6.93, "lower_mark_eV": -11.6, "upper_mark_eV": -0.1}, "Sb 5p": {"electrons_per_atom": 1.9, "centre_eV": null, "lower_mark_eV": null, "upper_mark_eV": -3.4}, "Cl 3p": {"electrons_per_atom": 5.6, "centre_eV": -2.19, "lower_mark_eV": -3.8, "upper_mark_eV": -1.2}}, "shares_within_0.3_eV_of_the_valence_band_top_percent": {"Cl 3p": 75, "Sb 5s": 22, "the rest": 2}, "shares_within_0.3_eV_of_the_conduction_band_bottom_percent": {"Sb 5p": 62, "Cl 3p": 24, "the rest": 14}, "shares_of_the_highest_filled_state_percent": {"Cl 3p": 76, "Sb 5s": 23, "the rest": 1}, "shares_of_the_lowest_empty_state_percent": {"Sb 5p": 61, "Cl 3p": 20, "the rest": 19}}, "ground_state": {"method": "r²SCAN+rVV10", "program": "our DFT code", "energy_above_hull_meV_per_atom": 38, "magnetic_order": "none"}, "notes_on_the_results": {"notes": ["Part of Sb 5p lies far down, among the s bands, which pull its lower mark down to −14.5 eV, and can pull its centre too, which comes out at −5.16 eV, so neither is given as a value.", "The remaining notes are on the crystal's structure and ground state.", "The crystal's relaxation moved far from the starting structure."]}, "run_times": {"this_property": ["Our DFT code, r²SCAN+rVV10 single point with density of states (10 atoms, 5×5×5 k-mesh, 10×10×10 k-mesh for the density of states): 37 s on 16 vCPUs (Intel Xeon)."]}}